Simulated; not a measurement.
{"formula": "Ag3(AsF6)Br2", "space_group": "C2/m", "property": "orbital make-up of the electronic states", "method": {"name": "r²SCAN, with Löwdin's projections of the states", "program": "our DFT code", "known_error": "In our tests on 61 crystals, our DFT code and VASP agreed within 0.05 eV on a centre and 1 point on a share nine times in ten, but another choice of orbitals often changes a share by 10 to 60% of itself, and typically moves a centre by 0.1 eV, or by 0.3 for an early metal's d and 0.7 for a metal's p."}, "notes": ["Our DFT code projects the states on free atoms' orbitals, made orthogonal by Löwdin's method, and our own script averages over energy, so counts and shares are approximate.", "A shell's centre is the mean energy of the middle 80% of its filled states, over all its element's atoms, and its marks are the means around their 10% and 90% points. Its count includes its share of the bonds, so a formally empty shell has one too.", "What a shell has below the lowest energy that is counted, as in the 2s bands of N, O and F, is left out, so its count can be short.", "Energies are from the valence-band top, and states are counted down to −12 eV, or −17 for As 4s. A shell may have gaps between its marks, so its centre is a mean and needn't be a level. Weight in a distant band can pull a mark far out, and the centre too.", "The shares of the highest filled and the lowest empty state are means over any states that are degenerate with them. Those within 0.3 eV can differ, since a flatter band nearby can outweigh that state.", "These states are calculated without spin–orbit coupling, which would split Br 4p.", "The remaining notes are on the crystal's structure and ground state.", "r²SCAN puts Cu's and Ag's filled d levels too high, so such a compound's gap is typically 1 to 2 eV too narrow, and can close."], "caution": "Some of these results are doubtful; see the notes after them.", "values": {"filled_shells": {"Ag 4d": {"electrons_per_atom": 9.9, "centre_eV": -2.08, "lower_mark_eV": -3.6, "upper_mark_eV": -1.0}, "As 4s": {"electrons_per_atom": 0.6, "centre_eV": -11.71, "lower_mark_eV": -11.8, "upper_mark_eV": -11.7}, "As 4p": {"electrons_per_atom": 0.9, "centre_eV": -7.94, "lower_mark_eV": -8.0, "upper_mark_eV": -7.1}, "Br 4p": {"electrons_per_atom": 5.5, "centre_eV": -2.66, "lower_mark_eV": -4.5, "upper_mark_eV": -0.6}, "F 2p": {"electrons_per_atom": 5.6, "centre_eV": -5.16, "lower_mark_eV": -8.0, "upper_mark_eV": -3.7}}, "shares_within_0.3_eV_of_the_valence_band_top_percent": {"Ag 4d": 47, "Br 4p": 42, "F 2p": 2, "the rest": 9}, "shares_within_0.3_eV_of_the_conduction_band_bottom_percent": {"As 4s": 10, "F 2p": 7, "Br 4p": 7, "Ag 4d": 5, "the rest": 71}, "shares_of_the_highest_filled_state_percent": {"Ag 4d": 46, "Br 4p": 46, "F 2p": 1, "the rest": 7}, "shares_of_the_lowest_empty_state_percent": {"As 4s": 9, "F 2p": 7, "Ag 4d": 6, "Br 4p": 6, "the rest": 73}}, "structure": {"cell": {"a": 13.595, "b": 6.876, "c": 4.649, "beta": 92.23}, "sites": [["Ag", "2a", 0, 0, 0], ["Ag", "4f", 0.25, 0.25, 0.5], ["As", "2d", 0, 0.5, 0.5], ["Br", "4i", 0.1885, 0, 0.1174], ["F", "4i", 0.4005, 0, 0.7239], ["F", "8j", 0.058, 0.3195, 0.7092]], "relaxed_in": "r²SCAN", "starting_structure": "a calculated one from the Alexandria database"}, "ground_state": {"method": "r²SCAN", "program": "our DFT code", "energy_above_hull_meV_per_atom": 0, "magnetic_order": "none"}, "notes_on_the_results": {"notes": ["The rest of the states lies in shells that aren't named, such as most elements' outer s, or in no orbital, as between the atoms. At the conduction-band bottom it is so large that the named shells are a poor description. Most metals' empty p shells aren't projected on, so their neighbours' counts and shares take in part of that weight."]}, "run_times": {"this_property": ["Our DFT code, r²SCAN single point with density of states (12 atoms, 96 k-points, 972-point k-mesh for the density of states): 43 s on 16 vCPUs (Intel Xeon)."]}}